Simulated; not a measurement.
{"formula": "Sr2CaMoO6", "space_group": "C2/m", "property": "effective masses", "method": {"name": "r²SCAN without spin–orbit coupling or phonons, as the bare bands' conductivity masses, averaged over each edge's carriers at 300 K", "program": "The DFT code and BoltzTraP2 26.3.1", "known_error": "We have no test on bands as narrow as its holes', whose masses depend strongly on the functional, and whose real carriers often hop as small polarons, while in our tests the electrons' masses of 12 semiconductors were 8% off HSE06's."}, "notes": ["A carrier's mass is the harmonic mean over directions.", "The distance to the next band is the least at one k-point, among the states within 0.1 eV of the edge.", "Coordinates of k are in the reciprocal axes of the conventional cell.", "The remaining notes are on the crystal's structure and ground state.", "The gap in r²SCAN is typically 20 to 30% too narrow, by our tests."], "values": {"electron_mass_mₑ": 1.2, "electron_masses_by_direction_mₑ": {"along b": 0.78, "at 7° from c": 1.0, "at 7° from the normal to the bc plane": 3.5}, "electron_density_of_states_mass_mₑ": 1.5, "effective_density_of_conduction_states_at_300_K_per_cm3": 4.5e+19, "conduction_bottom_at": "zone-boundary point k = (1, 0, 0)", "distance_to_the_next_conduction_band_eV": 0.6, "hole_mass_mₑ": 3.6, "hole_masses_by_direction_mₑ": {"at 12° from [10−1]": 2.1, "at 22° from [101]": 5.7, "along b": 5.7}, "hole_density_of_states_mass_mₑ": 5.0, "effective_density_of_valence_states_at_300_K_per_cm3": 2.8e+20, "valence_top_at": "zone-boundary point k = (0, 0, 0.5)", "distance_to_the_next_valence_band_eV": 0.08}, "structure": {"cell": {"a": 9.947, "b": 5.778, "c": 5.852, "beta": 124.75}, "sites": [["Sr", "4i", 0.2472, 0, 0.734], ["Ca", "2a", 0, 0, 0], ["Mo", "2d", 0, 0.5, 0.5], ["O", "4i", 0.2755, 0, 0.1862], ["O", "8j", 0.0505, 0.2669, 0.3255]], "relaxed_in": "r²SCAN", "starting_structure": "a calculated one from the Open Quantum Materials Database"}, "ground_state": {"method": "r²SCAN", "program": "dft", "energy_above_hull_meV_per_atom": 10, "magnetic_order": "none"}, "notes_on_the_results": {"notes": ["The remaining notes are on the crystal's structure and ground state.", "The crystal's relaxation began in space group P-1 with 10 atoms in the primitive cell, and ended within 0.03 Å of the higher symmetry of space group C2/m.", "The crystal lies 10 meV per atom above another structure of this formula, a measured one (COD 1536764) in space group P2_1/c."]}, "run_times": {"this_property": ["r²SCAN single point with band energies, 5 runs (10 atoms, 4×4×4 k-mesh): from 9 s (bands at 270 k-points) to 14 s (bands at 320 k-points) on 16 vCPUs (Intel Xeon), summing to 59 s.", "BoltzTraP2, band interpolation and Boltzmann transport (10 atoms, 9 bands, 692 irreducible k-points): 23 s on 4 vCPUs (Intel Xeon).", "Together these used 17 vCPU-minutes."]}}